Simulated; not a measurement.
{"formula": "KCl", "space_group": "Fm-3m", "property": "the elastic constants, and the bulk, shear and Young's moduli", "method": {"name": "small strains, starting from the crystal as relaxed in PBE", "program": "our DFT code", "run_in": "PBE", "as_run": ["Our DFT code strained the relaxed crystal, in PBE."], "in_general": "The cell is strained slightly along each independent direction, its atoms are relaxed, and the elastic constants are read from the stresses, in the ground state's own method and magnetic order. The moduli are Hill's means for a dense polycrystal at 0 K. They say how a perfect crystal gives at first, and nothing of when it yields or breaks. Our DFT code, VASP or ABINIT gives the forces and stresses, and our own scripts fit the constants to them. Outside our DFT code they also relax the atoms, and they correct VASP's stress for its cutoff."}, "notes": ["Our DFT code strained the relaxed crystal, in PBE."], "structure": {"cell": {"a": 6.378}, "sites": [["K", "4a", 0, 0, 0], ["Cl", "4b", 0.5, 0.5, 0.5]], "relaxed_in": "PBE", "starting_structure": "a measured one from the Crystallography Open Database"}, "values": {"bulk_modulus_in_GPa": 16, "shear_modulus_in_GPa": 9, "Young's_modulus_in_GPa": 23}, "notes_on_the_results": {"notes": ["Elastic constants in GPa (atoms relaxed under strains of about 1%): C₁₁ = 36.5, C₁₂ = 6.4, C₄₄ = 6.6.", "A polycrystal, by Hill's mean: bulk modulus 16.4 GPa, shear modulus 9.3 GPa, Young's modulus 23.4 GPa, Poisson's ratio 0.26."]}, "run_times": {"this_calculation": ["Our DFT code, PBE relaxation in a fixed cell for the elastic constants, 2 runs (2 atoms, 7×7×7 k-mesh, 1 step): 2 to 3 s each on 4 vCPUs (Intel Xeon)."]}}